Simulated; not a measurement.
{"formula": "Ag2OF2", "space_group": "C2/m", "property": "relaxed structure and formation energy", "method": {"name": "r²SCAN", "program": "dft", "known_error": "On oxides and halides in our tests, it missed measured formation enthalpies by 0.07 eV per atom and volumes by 1% on average. Its competing phases and elements may have used any of our builds. Put on one zero, their energies agreed within 0.13 meV per atom in nine of ten, but about one magnetic run in fifty ended in another state."}, "notes": ["The hull is built from a list of measured and predicted phases of these elements, in the same method. Most of those were relaxed by a learned potential and then loosely by DFT, which in a few left the potential's cell as it was.", "In our tests the cohesive energies of 22 transition metals missed by 0.4 eV per atom on average, and a compound carries its elements' errors in proportion.", "A label such as Ag1 counts that element's sites, in the structure's order.", "The formation energy is relative to fcc Ag, O₂ molecules and F₂ molecules.", "Its gap is called direct or indirect in the zone of the magnetic cell, which is twice as large as the crystal's primitive cell and folds its bands.", "Where the moments lie on non-metals, the gap in r²SCAN can be far narrower than a hybrid functional's.", "r²SCAN can choose the wrong magnetic order, or give one to a crystal that really has none."], "values": {"formation_energy_eV_per_atom": -0.87, "energy_above_hull_meV_per_atom": 63, "cohesive_energy_eV_per_atom": 2.94, "band_gap_eV": 0.53, "gap_is_direct": true, "least_direct_gap_eV": 0.53, "density_g_per_cm3": 5.77, "volume_Å3_per_atom": 15.53, "magnetic_order": "antiferromagnetic", "kind_of_order_is_decided_in_this_method": true, "net_moment_μB_per_formula_unit": 0.0, "dimensions_of_bonding": 3, "is_polar": false, "nearest_neighbours_Å": {"O–O": 1.25, "Ag–O": 2.31, "Ag–F": 2.38}, "neighbours": {"Ag1": "1 O at 2.31 Å and 5 F (3 at 2.39 and 2 at 2.44 Å) [AgOF₅ octahedron, angles 83 to 107°]", "Ag2": "5 F (2 at 2.38, 2 at 2.39 and 1 at 2.67 Å), 1 O at 2.58 Å and 2 Ag at 2.96 Å [AgF₅O octahedron, uneven bonds, angles 78 to 109°]", "O": "1 O at 1.25 Å and 2 Ag at 2.31 and 2.58 Å", "F1": "5 Ag (3 at 2.39 and 2 at 2.44 Å)", "F2": "5 Ag (2 at 2.38, 2 at 2.39 and 1 at 2.67 Å)"}, "lowest_mixture_of_other_formulas": [{"formula": "AgF", "space_group": "P6_3/mmc", "share_of_atoms": 0.8, "formation_energy_eV_per_atom": -1.159, "structure_is_from": "our own calculations"}, {"formula": "O2", "space_group": "C2/m", "share_of_atoms": 0.2, "formation_energy_eV_per_atom": -0.028, "structure_is_from": "the Materials Project"}], "energy_above_that_mixture_meV_per_atom": 63}, "structure": {"cell": {"a": 14.534, "b": 3.359, "c": 6.675, "beta": 107.65}, "sites": [["Ag", "4i", 0.1457, 0, 0.3418], ["Ag", "4i", 0.1722, 0, 0.864], ["O", "4i", 0.0021, 0, 0.5951], ["F", "4i", 0.3143, 0, 0.3796], ["F", "4i", 0.3621, 0, 0.9173]], "relaxed_in": "r²SCAN", "before_relaxation": {"source": "a calculated one from the Alexandria database", "space_group": "P-1", "cell": {"a": 3.615, "b": 6.564, "c": 7.97, "alpha": 99.17, "beta": 94.88, "gamma": 90.66}, "sites": [["Ag", "2i", 0.1996, 0.0982, 0.3428], ["Ag", "2i", 0.2043, 0.6007, 0.3286], ["O", "2i", 0.1023, 0.5754, 0.0381], ["F", "2i", 0.2778, 0.6502, 0.6361], ["F", "2i", 0.3193, 0.1428, 0.6784]]}}, "notes_on_the_results": {"notes": ["DFT reaches this structure both by itself and after a learned potential has taken the relaxation's first steps. No distortion of lower symmetry was looked for, except any that an order of spins or orbitals brings, so the crystal may be unstable against one.", "The crystal's relaxation began in space group P-1 with 10 atoms in the primitive cell, and ended within 0.03 Å of the higher symmetry of space group C2/m.", "Through its 1 O and 5 F, each Ag shares edges with 8 Ag, and corners with 5 Ag (Ag–O/F–Ag 128 to 166°).", "The AgF in the mixture lies 20 meV per atom below a measured form, which is in space group Fm-3m (COD 9008598).", "No other structure of this formula was found to lie lower."]}, "run_times": {"relaxation_and_ground_state": ["The learned potential PET-MAD, first guess at the structure, which DFT may not use (10 atoms): 19 s on 4 vCPUs (AMD EPYC).", "r²SCAN single point, 7 runs (10 atoms): from 10 s (72 k-points, light settings) to 15 s (96 k-points, spin-polarised, light settings) on 4 vCPUs (AMD EPYC), summing to 92 s.", "r²SCAN single point, 13 runs (spin-polarised): from 6 s (10 atoms, 120 k-points, light settings) to 33 s (10 atoms, 384 k-points) on 16 vCPUs (AMD EPYC), summing to 3.1 min.", "r²SCAN relaxation, 11 runs: from 8 s (10 atoms, 63 k-points, spin-polarised, 2 steps) to 1.9 min (10 atoms, 128 k-points, spin-polarised, 17 steps) on 16 vCPUs (AMD EPYC), summing to 6.0 min.", "r²SCAN single point with band energies, 2 runs (20 atoms, 150 k-points, spin-polarised): 30 s (bands at 7 k-points) and 46 s (bands at 196 k-points) on 16 vCPUs (AMD EPYC).", "Together these used 2.9 vCPU-hours."]}}